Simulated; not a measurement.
{"formula": "ZrTi2PdO", "space_group": "I4/mcm", "property": "plasma frequency and Fermi velocity", "method": {"name": "r²SCAN", "program": "The DFT code and BoltzTraP2 26.3.1", "known_error": "In our tests on 28 metals, its plasma frequencies missed the measured ones by 13% in the median and were mostly too high, most of all in the magnets Fe and FeSn, at 1.7 and 2.6 times the measured."}, "notes": ["BoltzTraP2 interpolated the bands from 180 irreducible k-points. The sums over the Fermi surface are at 300 K, without spin–orbit coupling. The plasma frequency is Drude's, unscreened. All electrons are taken to have one mean free path λ, which isn't calculated. Correlations that make electrons heavier are left out.", "These are the figures of the magnetic order that is given, and can change much with that order."], "caution": "The crystal's structure or ground state is in some doubt; see the notes after the results.", "values": {"plasma_frequency_eV": 2.76, "rms_fermi_velocity_1e5_m_per_s": 2.68, "resistivity_times_mean_free_path_1e-16_ohm_m2": 19.2, "lowest_plasma_frequency_eV": 2.42, "highest_plasma_frequency_eV": 3.34, "resistivity_times_mean_free_path_along_best_axis_1e-16_ohm_m2": 14.6, "resistivity_times_mean_free_path_along_worst_axis_1e-16_ohm_m2": 22.8}, "structure": {"cell": {"a": 5.645, "c": 9.234}, "sites": [["Zr", "4a", 0, 0, 0.25], ["Ti", "8h", 0.1852, 0.6852, 0], ["Pd", "4b", 0, 0.5, 0.25], ["O", "4c", 0, 0, 0]], "relaxed_in": "r²SCAN", "starting_structure": "a calculated one, made by putting other elements into a structure from the Materials Project or the Crystallography Open Database and relaxing it with the learned potential PET-OMat"}, "ground_state": {"method": "r²SCAN", "program": "dft", "energy_above_hull_meV_per_atom": 15, "magnetic_order": "antiferromagnetic"}, "notes_on_the_results": {"notes": ["The plasma frequency is 2.42 eV in the ab plane and 3.34 along c, with a root mean square of 2.76. On their own k-mesh, these sums have 0.59 states per eV and atom at the Fermi level.", "The resistivity times λ is 22.8 × 10⁻¹⁶ Ω m² in the ab plane and 14.6 along c, with a harmonic mean of 19.2.", "The remaining notes are on the crystal's structure and ground state.", "DFT often gives a metal weak moments that the real one lacks, so this one's may not be real."]}, "run_times": {"this_property": ["r²SCAN single point with band energies, 5 runs (20 atoms, 300 k-points, spin-polarised): from 33 s (bands at 39 k-points) to 2.0 min (bands at 320 k-points) on 16 vCPUs (AMD EPYC), summing to 6.1 min.", "BoltzTraP2, band interpolation and Boltzmann transport, 3 runs (20 atoms): from 5 s (26 bands, 180 irreducible k-points) to 6 s (26 bands, 84 irreducible k-points) on 4 vCPUs (AMD EPYC), summing to 17 s.", "Together these used 98 vCPU-minutes."]}}